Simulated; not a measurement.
{"formula": "NiSb2O6", "space_group": "P321", "property": "electric field gradients and quadrupole couplings", "method": {"name": "r²SCAN+U (U = 2.4 eV on Ni)", "program": "our DFT code", "known_error": "In our tests on 74 crystals, none a known magnet or with a U, 83 quadrupole couplings lay typically 10% from the measured ones, but small ones can be far off, and in four salts with nearly degenerate d orbitals Fe's Mössbauer splittings were mostly 1.6 to 3 times too large."}, "notes": ["The gradients are for atoms at rest. Vzz is the tensor's principal value of largest size. A coupling is the size of eQVzz/h, for the isotope's tabulated quadrupole moment Q (Stone, IAEA, INDC(NDS)-0833, 2021). A site's number counts its element's sites in the structure's order.", "Spin–orbit coupling is left out, which can move the gradients at and beside Sb. In our tests it moved some heavy elements' by next to nothing, and Bi's in Bi₂Se₃ by over half.", "The gradients are those of the magnetic state, whose order, uneven filling of the orbitals or slight distortion can give a site a gradient or an asymmetry that the structure's symmetry forbids. Where it makes a site's atoms differ, the largest is given. An NQR line leaves out the hyperfine field of that order, which would split it.", "The remaining notes are on the crystal's structure and ground state.", "In our tests on oxides of divalent Mn or Ni, the gap in r²SCAN with a U was mostly too narrow, by up to 1.8 eV.", "r²SCAN+U can choose the wrong magnetic order, or give one to a crystal that really has none."], "caution": "Some of these results are doubtful; see the notes after them.", "values": {"sites": {"Ni1": {"Vzz_1e21_V_per_m2": -0.21, "asymmetry": 0.0, "isotope": "61Ni", "quadrupole_coupling_size_MHz": 0.84, "highest_NQR_line_MHz": 0.42}, "Ni2": {"Vzz_1e21_V_per_m2": -0.26, "asymmetry": 0.0, "isotope": "61Ni", "quadrupole_coupling_size_MHz": 1.03, "highest_NQR_line_MHz": 0.514}, "Sb1": {"Vzz_1e21_V_per_m2": 3.4, "asymmetry": 0.15, "Vzz_axis": "at right angles to c", "isotope": "121Sb", "quadrupole_coupling_size_MHz": 44.6, "highest_NQR_line_MHz": 13.3}, "Sb2": {"Vzz_1e21_V_per_m2": 3.46, "asymmetry": 0.4, "Vzz_axis": "at right angles to c", "isotope": "121Sb", "quadrupole_coupling_size_MHz": 45.5, "highest_NQR_line_MHz": 13.2}, "O1": {"Vzz_1e21_V_per_m2": 12.3, "asymmetry": 0.96, "isotope": "17O", "quadrupole_coupling_size_MHz": 7.61, "highest_NQR_line_MHz": 2.03}, "O2": {"Vzz_1e21_V_per_m2": 12.6, "asymmetry": 0.92, "isotope": "17O", "quadrupole_coupling_size_MHz": 7.79, "highest_NQR_line_MHz": 2.09}, "O3": {"Vzz_1e21_V_per_m2": 12.4, "asymmetry": 0.97, "isotope": "17O", "quadrupole_coupling_size_MHz": 7.65, "highest_NQR_line_MHz": 2.03}}}, "structure": {"cell": {"a": 8.682, "c": 4.467}, "sites": [["Ni", "1a", 0, 0, 0], ["Ni", "2d", "1/3", "2/3", 0.4962], ["Sb", "3e", 0.3512, 0, 0], ["Sb", "3f", 0.6855, 0, 0.5], ["O", "6g", 0.1047, 0.2274, 0.2372], ["O", "6g", 0.1059, 0.5659, 0.2543], ["O", "6g", 0.2163, 0.439, 0.7389]], "relaxed_in": "r²SCAN+U (U = 2.4 eV on Ni)", "starting_structure": "a calculated one from the Alexandria database"}, "ground_state": {"method": "r²SCAN+U", "program": "our DFT code", "energy_above_hull_meV_per_atom": 60, "magnetic_order": "ferrimagnetic", "kind_of_order_is_decided_in_this_method": false}, "notes_on_the_results": {"notes": ["By Löwdin's projections, Sb1's p orbital along the axis of Vzz holds 0.57 electrons, and the two across it 0.58 each on average; Sb2's p orbital along the axis of Vzz holds 0.57 electrons, and the two across it 0.58 each on average. These counts move charge from anions to cations, so they compare only between sites with like neighbours, and to about 0.03 electron. In our tests an imbalance of under 0.2 electron followed the gradient poorly.", "The gradient at Ni1 and Ni2 is less sure than the known error says. In our repeats of gradients over 0.3 × 10²¹ V/m² that passed our other checks, our DFT code's and VASP's sizes differed by over a quarter at 17 of 48 sites of Ni and 12 of 44 of Ir, against 4% of all others.", "Where the asymmetry is near 1, Vzz's sign and axis say little.", "The remaining notes are on the crystal's structure and ground state.", "The crystal lies 60 meV per atom above another structure of this formula, one from the Materials Project in space group P4_2/mnm.", "The magnetic order is undecided, since the lowest states are too close to rank with confidence."]}, "run_times": {"this_property": ["Our DFT code, r²SCAN+U single point with electric field gradients (27 atoms, 180 k-points, spin-polarised): 2.5 min on 16 vCPUs (Intel Xeon).", "Our DFT code, r²SCAN+U single point (27 atoms, 180 k-points, spin-polarised): 2.0 min on 16 vCPUs (Intel Xeon).", "Together these used 73 vCPU-minutes."]}}